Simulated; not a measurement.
{"formula": "Si", "space_group": "Fd-3m", "property": "the elastic constants, and the bulk, shear and Young's moduli", "method": {"name": "small strains, starting from the crystal as relaxed in LDA", "program": "our DFT code", "run_in": "LDA", "as_run": ["Our DFT code strained the relaxed crystal, in LDA."], "in_general": "The cell is strained slightly along each independent direction, its atoms are relaxed, and the elastic constants are read from the stresses, in the ground state's own method and magnetic order. The moduli are Hill's means for a dense polycrystal at 0 K. They say how a perfect crystal gives at first, and nothing of when it yields or breaks. Our DFT code, VASP or ABINIT gives the forces and stresses, and our own scripts fit the constants to them. Outside our DFT code they also relax the atoms, and they correct VASP's stress for its cutoff."}, "notes": ["Our DFT code strained the relaxed crystal, in LDA."], "values": {"bulk_modulus_in_GPa": 96, "shear_modulus_in_GPa": 63, "Young's_modulus_in_GPa": 155}, "structure": {"origin_choice": 2, "cell": {"a": 5.402}, "sites": [["Si", "8a", 0.125, 0.125, 0.125]], "relaxed_in": "LDA", "starting_structure": "a measured one from the Crystallography Open Database"}, "notes_on_the_results": {"notes": ["Elastic constants in GPa (atoms relaxed under strains of about 1%): C₁₁ = 161, C₁₂ = 64.3, C₄₄ = 75.4.", "A polycrystal, by Hill's mean: bulk modulus 96.5 GPa, shear modulus 63.1 GPa, Young's modulus 155 GPa, Poisson's ratio 0.23."]}, "run_times": {"this_calculation": ["Our DFT code, LDA relaxation in a fixed cell for the elastic constants, 2 runs (2 atoms, 21×21×21 k-mesh, 3 steps): 5 to 6 s each on 16 vCPUs (Intel Xeon)."]}}